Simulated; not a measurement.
{"formula": "MgPSe2S", "space_group": "C2/m", "property": "lattice thermal conductivity", "of": {"temperature_K": 600}, "method": {"name": "the phonons' Boltzmann equation with three-phonon, four-phonon and isotope scattering, and wave-like tunnelling between branches, on forces from r²SCAN+rVV10", "program": "The DFT code, phono3py 4.13 and FourPhonon 1.3, with our own scripts for the force constants", "known_error": "In our test of r²SCAN+rVV10 near 300 K on 14 crystals of layers or chains, and none of molecules, it was typically a factor of 1.4 from the measured value, and mostly too high."}, "notes": ["Se and S are ordered here on sites with like surroundings, over which a real sample may mix them at random. The conductivity is the ordered model's. Scattering by disorder is left out, so the disordered alloy's may be several times lower, above all where it mixes unlike masses.", "The conductivity is a mean over directions, for the perfect lattice as it is at 0 K, whether or not that survives to this temperature.", "The force constants were fitted to the forces in 142 randomly displaced supercells, with Born charges found by perturbation theory with r²SCAN.", "Across weak bonds the value is the least sure: in three layered crystals, other random supercells moved it by 11 to 24%, and the ratio of the best direction to the worst by up to 37%.", "The strongest bonds set the cubic forces' share, which says little of a loosely held atom.", "The carriers' medians are weighted by the heat that each mode carries, and that of the free path needn't be the product of the other two. These medians follow whichever modes still carry the heat, so more scattering can raise them.", "The carriers' speed along a direction is only its part that way, and the figures that name no direction are of the mean.", "Branches are counted from the lowest at each wavevector.", "The phonons' mesh has 990 wavevectors, and a listed mode's share of the heat is that of all its equivalent wavevectors together. The modes nearest Γ also stand for the longer waves that the mesh misses, so their shares, and those of the lowest frequencies, depend on the mesh.", "Tunnelling between branches is in the conductivity, and is left out of the shares of the heat and of the medians.", "Wavevectors q are in the reciprocal axes of the conventional cell.", "The remaining notes are on the crystal's structure and ground state.", "The gap in r²SCAN+rVV10 is typically 20 to 30% too narrow, by our tests."], "structure": {"cell": {"a": 6.226, "b": 10.993, "c": 6.979, "beta": 105.9}, "sites": [["Mg", "4g", 0, 0.1645, 0], ["P", "4i", 0.4583, 0, 0.8356], ["Se", "8j", 0.2405, 0.3353, 0.259], ["S", "4i", 0.2449, 0, 0.2342]], "relaxed_in": "r²SCAN+rVV10", "starting_structure": "a calculated one, made by putting other elements into a structure from the Materials Project or the Crystallography Open Database and relaxing it with the learned potential PET-OMat"}, "values": {"conductivity_W_per_m_K": 2.6, "conductivity_by_axis_W_per_m_K": {"a": 3.8, "b": 3.4, "c": 0.93}, "principal_conductivities_W_per_m_K": [0.7, 3.4, 3.8], "isotopically_pure_conductivity_W_per_m_K": 2.6, "conductivity_in_100_nm_grains_W_per_m_K": 1.9, "conductivity_by_axis_within_one_100_nm_grain_W_per_m_K": {"a": 2.7, "b": 2.5, "c": 0.64}, "frequency_below_which_heat_is_carried_in_100_nm_grains_cm-1": {"50%": 48, "90%": 92}, "percent_of_heat_by_the_lowest_three_branches_in_100_nm_grains": 80, "lattice_thermal_diffusivity_mm2_per_s": 1.5, "isochoric_heat_capacity_MJ_per_m3_K": 1.74, "heat_carriers": {"median_free_path_nm": 30, "median_speed_km_per_s": 2.8, "median_lifetime_ps": 9.5, "percent_of_heat_capacity_that_carries_half_the_heat": 0.91}, "heat_carriers_along_the_best_direction": {"median_speed_km_per_s": 2.6, "median_lifetime_ps": 8.5, "percent_of_heat_capacity_that_carries_half_the_heat": 0.51}, "heat_carriers_along_the_worst_direction": {"median_speed_km_per_s": 1.6, "median_lifetime_ps": 21, "percent_of_heat_capacity_that_carries_half_the_heat": 0.13}, "frequency_below_which_heat_is_carried_cm-1": {"50%": 41, "90%": 78}, "percent_of_heat_by_frequency_cm-1": {"0 to 40": 44, "40 to 60": 32, "60 to 80": 15, "80 to 100": 3, "100 to 120": 2, "over 120": 5}, "percent_of_heat_by_branch": {"1": 24, "2": 28, "3": 33, "4": 8, "5": 0, "6": 0, "7 to 30": 7}, "modes_that_carry_the_most_heat": [{"branch": 3, "at": "q = (0, 1/5, 0)", "equivalent_wavevectors": 2, "frequency_cm-1": 31, "speed_km_per_s": 5.0, "lifetime_ps": 36, "percent_of_heat": 2.9}, {"branch": 3, "at": "q = (0, 1/5, 1/9)", "equivalent_wavevectors": 4, "frequency_cm-1": 33, "speed_km_per_s": 4.7, "lifetime_ps": 24, "percent_of_heat": 2.7}, {"branch": 3, "at": "q = (1/11, 0, −1/9)", "equivalent_wavevectors": 2, "frequency_cm-1": 26, "speed_km_per_s": 5.0, "lifetime_ps": 36, "percent_of_heat": 2.5}, {"branch": 3, "at": "q = (1/11, 0, 0)", "equivalent_wavevectors": 2, "frequency_cm-1": 26, "speed_km_per_s": 5.2, "lifetime_ps": 34, "percent_of_heat": 2.2}, {"branch": 3, "at": "q = (1/11, 1/5, 0)", "equivalent_wavevectors": 4, "frequency_cm-1": 40, "speed_km_per_s": 5.0, "lifetime_ps": 16, "percent_of_heat": 2.0}, {"branch": 3, "at": "q = (1/11, 1/5, −1/9)", "equivalent_wavevectors": 4, "frequency_cm-1": 41, "speed_km_per_s": 4.9, "lifetime_ps": 17, "percent_of_heat": 1.9}, {"branch": 3, "at": "q = (1/11, 1/5, 1/9)", "equivalent_wavevectors": 4, "frequency_cm-1": 42, "speed_km_per_s": 4.8, "lifetime_ps": 13, "percent_of_heat": 1.2}, {"branch": 2, "at": "q = (1/11, 1/5, 0)", "equivalent_wavevectors": 4, "frequency_cm-1": 24, "speed_km_per_s": 3.0, "lifetime_ps": 27, "percent_of_heat": 1.2}], "heat_capacity_weighted_anharmonic_linewidth_percent_of_frequency": 3.9, "cubic_forces_at_classical_thermal_displacements_percent_of_harmonic": 23, "four_phonon_percent_of_heat_carrying_phonons_scattering": 12, "tunnelling_percent_of_conductivity": 6}, "ground_state": {"method": "r²SCAN+rVV10", "program": "dft", "energy_above_hull_meV_per_atom": 3, "magnetic_order": "none"}, "notes_on_the_results": {"notes": ["The direction of the lowest principal value lies along the normal to a and b.", "The conductivity would be 15% higher without four-phonon scattering, and 3% lower in the relaxation-time approximation.", "Our own correction for the longest sound waves, which phono3py's mesh samples poorly, gives 11% of the conductivity.", "The grains' walls are taken to scatter every phonon. The conductivity in grains includes 0.16 W/(m K) of tunnelling, which was calculated again with the walls' scattering added to the modes' widths. The values by axis within one grain include tunnelling.", "Tunnelling isn't calculated again for the mean values without four-phonon scattering and with one isotope of each element, but is held at 0.16 W/(m K).", "By the fitted force constants, the lowest optical mode at Γ is 61 cm⁻¹, with 77% of its kinetic energy on Se and 15% on Mg; and the lowest mode of the waves that double the cell, at q = (0, 0, 1/2), is 18 cm⁻¹, moving the atoms mostly along a, with 65% of its kinetic energy on Se, 13% on S, 12% on P and 10% on Mg. Under 40 cm⁻¹ the fit can be off by tens of cm⁻¹, and can hide a weak instability. A mode can be low because its atoms are heavy, so these shares needn't show which atom is held most loosely.", "A separate calculation of its harmonic spectrum, by frozen waves, found no imaginary mode at its own wavevectors."]}, "run_times": {"this_property": ["Drawing of randomly displaced supercells: 1 s on 4 vCPUs (AMD EPYC).", "r²SCAN+rVV10 single point, 140 runs: from 7 s (30 atoms, 9 k-points) to 24 s (30 atoms, 36 k-points) on 16 vCPUs (AMD EPYC), summing to 26 min.", "r²SCAN+rVV10 single point, 6 runs (30 atoms, 2×2×2 k-mesh): 13 to 16 s each on 4 vCPUs (AMD EPYC), summing to 86 s.", "r²SCAN DFPT permittivity and Born charges with their ground state (10 atoms, 80 k-points, further k-points of its own for the field's response): 26 s on 16 vCPUs (AMD EPYC).", "phono3py and FourPhonon, phonon Boltzmann transport with three-phonon scattering and randomly sampled four-phonon processes, after a fit of force constants to given forces (10 atoms, 990 three-phonon q-points): 6.1 min on 16 vCPUs (Intel Xeon).", "Together these used 8.8 vCPU-hours."]}}